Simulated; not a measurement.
{"formula": "K5CoO2Se", "space_group": "P4/mmm", "property": "magnetic ground state among collinear orders", "method": {"name": "r²SCAN+rVV10", "program": "dft", "known_error": "On insulators without a U in our tests, it told rightly whether a magnet has a net moment or is an antiferromagnet in 124 of 135, missed measured ordered moments by 0.4 μB on average, and gave an order to 9 of 22 that really have none. Its competing phases and elements may have used any of our builds. Put on one zero, their energies agreed within 0.13 meV per atom in nine of ten, but about one magnetic run in fifty ended in another state."}, "notes": ["The moments are spins alone, and a site's is that within a sphere whose radius is about 0.4 of its atom's shortest bond.", "Without a U, the gap in r²SCAN+rVV10 of a compound with moments on an open d shell can be several times too narrow."], "caution": "Some of these results are doubtful; see the notes after them.", "structure": {"cell": {"a": 5.258, "c": 8.688}, "sites": [["K", "1a", 0, 0, 0], ["K", "4i", 0, 0.5, 0.2625], ["Co", "1b", 0, 0, 0.5], ["O", "2g", 0, 0, 0.3003], ["Se", "1c", 0.5, 0.5, 0]], "relaxed_in": "r²SCAN+rVV10", "starting_structure": "a calculated one, made by putting other elements into a structure from the Materials Project or the Crystallography Open Database and relaxing it with the learned potential PET-OMat"}, "values": {"magnetic_order": "antiferromagnetic", "kind_of_order_is_decided_in_this_method": true, "net_moment_μB_per_formula_unit": 0.0, "site_moments_μB": {"Co": [1.68, -1.68], "O": [0.15, -0.15]}, "list_of_orders": [{"order": "the ground state's order (spins opposed in all of the Co–Co pairs at 5.26 Å and all at 8.69 Å)", "energy_meV_per_magnetic_atom": -5.4}, {"order": "spins opposed in all of the Co–Co pairs at 5.26 Å and none at 8.69 Å", "energy_meV_per_magnetic_atom": -5.3}, {"order": "spins opposed in half of the Co–Co pairs at 5.26 Å and all at 8.69 Å", "energy_meV_per_magnetic_atom": -3.8}, {"order": "spins opposed in half of the Co–Co pairs at 5.26 Å and none at 8.69 Å", "energy_meV_per_magnetic_atom": -3.8}, {"order": "parallel spins", "energy_meV_per_magnetic_atom": 0}]}, "ground_state": {"method": "r²SCAN+rVV10", "program": "dft", "energy_above_hull_meV_per_atom": 0}, "notes_on_the_results": {"notes": ["By their coarse meshes of k-points, the list's energies can be several meV off.", "Spins are opposed in all of the Co–Co pairs at 5.26 Å and in none at 7.44 Å. The spins form alternating (111) layers, 3.4 Å apart.", "This is the lowest state found from seven collinear starts. The list's distances and energies, per Co, are from rougher runs with fewer k-points, on the structure relaxed from parallel spins. With the full k-points, and relaxed only where that promised a gain, this state lies 5.4 meV per Co below parallel spins. Relaxing this order promised next to no gain, so its structure is the one to which the parallel start relaxed. The list leaves out further states, from −0.1 up."]}}